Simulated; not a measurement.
{"series": "Core levels of the products of the adsorption of O3 on NHx-ended silicon nitride", "what_changes": "its form and face", "about": "These values are gathered from the members' own records, and the series may have further members that aren't given here. A pair of members is compared in the methods that have both. The methods disagree on it if two put it in opposite orders, each by more than any stated margin, and it's otherwise too close to tell if one is within that margin. Signs are counted likewise. A percentage is null where the mean size is within the margin. Agreement between methods doesn't show that they're right.", "quantities": [{"quantity": "O 1s binding energy from the clean face's vacuum level, in eV", "methods_and_checks": ["Plane-wave PAW DFT in VASP 6.6.1, as the difference of total energies with and without a core hole, corrected on a surface for the hole's periodic images. Each functional takes the same structure, which r²SCAN+rVV10 in our DFT code relaxed, mostly from a learned potential's proposal. Each element's binding energies are tied to one measured line, so the functionals' agreement on their size shows little, and it's their changes between members that test them. The runs have a frozen core, and on our test molecules r²SCAN's 2p shifts of Al, Si, P and S were on average 6 to 7% larger than all-electron PySCF's, by up to 0.6 eV, and some metals' were off by as large a share or more. A small shift whose initial- and final-state parts nearly cancel can be off by a larger one. A member with unlike atoms of an element gives the sort that its note names. Unless the quantity names an element, that atom can be of another element from one member to the next, as the one that binds comes first. Outside metals each face has its own zero, its vacuum level, so a change of binding energy between faces includes that of their potentials, and spectra wouldn't show it as it stands. Members can differ in their site and coverage, and their own records have the known errors."], "members": [{"member": "β-Si₃N₄(0001) with 6.0 NH₂ and 6.0 NH per nm²", "note": "1s of O in O2, bonded to O, and to Si of the surface; its own record has a doubt; its sort is unchecked against measurements. Its energy was slow to settle, probably as electrons drifted into a level that the hole pulls down, so every functional's value may include some or all of that transfer.", "r²SCAN": 536.7, "HSE06": 536.62, "PBEsol": 536.84}, {"member": "β-Si₃N₄(10-10) with 4.5 NH₂ and 4.5 NH per nm²", "note": "1s of O in O2, bonded to O, and to Si of the surface; its own record has a doubt; its sort is unchecked against measurements. Its energy was slow to settle, probably as electrons drifted into a level that the hole pulls down, so every functional's value may include some or all of that transfer.", "r²SCAN": 536.86, "HSE06": 536.82, "PBEsol": 536.99}], "agreement": {"margin": 0.1, "all methods": {"on_each_member's_sign": {"agree": 2, "disagree": 0}, "on_each_pair's_order": {"agree": 1, "disagree": 0}}, "HSE06 against r²SCAN": {"on_each_member's_sign": {"agree": 2, "disagree": 0}, "on_each_pair's_order": {"agree": 1, "disagree": 0}, "mean_difference": -0.06, "mean_absolute_difference_as_percent_of_the_mean_size": 0.0, "mean_absolute_difference_in_changes_between_members_as_percent_of_their_mean_size": 25.0}, "PBEsol against r²SCAN": {"on_each_member's_sign": {"agree": 2, "disagree": 0}, "on_each_pair's_order": {"agree": 1, "disagree": 0}, "mean_difference": 0.135, "mean_absolute_difference_as_percent_of_the_mean_size": 0.0, "mean_absolute_difference_in_changes_between_members_as_percent_of_their_mean_size": 6.2}}}, {"quantity": "shift from free O3's O bonded to O, in eV", "methods_and_checks": ["Plane-wave PAW DFT in VASP 6.6.1, as the difference of total energies with and without a core hole, corrected on a surface for the hole's periodic images. Each functional takes the same structure, which r²SCAN+rVV10 in our DFT code relaxed, mostly from a learned potential's proposal. Each element's binding energies are tied to one measured line, so the functionals' agreement on their size shows little, and it's their changes between members that test them. The runs have a frozen core, and on our test molecules r²SCAN's 2p shifts of Al, Si, P and S were on average 6 to 7% larger than all-electron PySCF's, by up to 0.6 eV, and some metals' were off by as large a share or more. A small shift whose initial- and final-state parts nearly cancel can be off by a larger one. A member with unlike atoms of an element gives the sort that its note names. Unless the quantity names an element, that atom can be of another element from one member to the next, as the one that binds comes first. Outside metals each face has its own zero, its vacuum level, so a change of binding energy between faces includes that of their potentials, and spectra wouldn't show it as it stands. Members can differ in their site and coverage, and their own records have the known errors."], "members": [{"member": "β-Si₃N₄(0001) with 6.0 NH₂ and 6.0 NH per nm²", "note": "1s of O in O2, bonded to O, and to Si of the surface; counted from free O3's O bonded to O; its own record has a doubt; its sort is unchecked against measurements. Its energy was slow to settle, probably as electrons drifted into a level that the hole pulls down, so every functional's value may include some or all of that transfer.", "r²SCAN": -5.05, "HSE06": -5.13, "PBEsol": -4.94}, {"member": "β-Si₃N₄(10-10) with 4.5 NH₂ and 4.5 NH per nm²", "note": "1s of O in O2, bonded to O, and to Si of the surface; counted from free O3's O bonded to O; its own record has a doubt; its sort is unchecked against measurements. Its energy was slow to settle, probably as electrons drifted into a level that the hole pulls down, so every functional's value may include some or all of that transfer.", "r²SCAN": -4.89, "HSE06": -4.93, "PBEsol": -4.79}], "agreement": {"margin": 0.1, "all methods": {"on_each_member's_sign": {"agree": 2, "disagree": 0}, "on_each_pair's_order": {"agree": 1, "disagree": 0}}, "HSE06 against r²SCAN": {"on_each_member's_sign": {"agree": 2, "disagree": 0}, "on_each_pair's_order": {"agree": 1, "disagree": 0}, "mean_difference": -0.06, "mean_absolute_difference_as_percent_of_the_mean_size": 1.2, "mean_absolute_difference_in_changes_between_members_as_percent_of_their_mean_size": 25.0}, "PBEsol against r²SCAN": {"on_each_member's_sign": {"agree": 2, "disagree": 0}, "on_each_pair's_order": {"agree": 1, "disagree": 0}, "mean_difference": 0.105, "mean_absolute_difference_as_percent_of_the_mean_size": 2.1, "mean_absolute_difference_in_changes_between_members_as_percent_of_their_mean_size": 6.2}}}, {"quantity": "shift from the substrate's own line, of a surface atom that the species has changed, in eV", "methods_and_checks": ["Plane-wave PAW DFT in VASP 6.6.1, as the difference of total energies with and without a core hole, corrected on a surface for the hole's periodic images. Each functional takes the same structure, which r²SCAN+rVV10 in our DFT code relaxed, mostly from a learned potential's proposal. Each element's binding energies are tied to one measured line, so the functionals' agreement on their size shows little, and it's their changes between members that test them. The runs have a frozen core, and on our test molecules r²SCAN's 2p shifts of Al, Si, P and S were on average 6 to 7% larger than all-electron PySCF's, by up to 0.6 eV, and some metals' were off by as large a share or more. A small shift whose initial- and final-state parts nearly cancel can be off by a larger one. A member with unlike atoms of an element gives the sort that its note names. Unless the quantity names an element, that atom can be of another element from one member to the next, as the one that binds comes first. Outside metals each face has its own zero, its vacuum level, so a change of binding energy between faces includes that of their potentials, and spectra wouldn't show it as it stands. Members can differ in their site and coverage, and their own records have the known errors."], "members": [{"member": "β-Si₃N₄(0001) with 6.0 NH₂ and 6.0 NH per nm²", "note": "2p3/2 of surface Si bonded to 3 N, and to O of the species; its sort is unchecked against measurements", "r²SCAN": 0.4, "HSE06": 0.41, "PBEsol": 0.39}, {"member": "β-Si₃N₄(10-10) with 4.5 NH₂ and 4.5 NH per nm²", "note": "2p3/2 of surface Si bonded to 3 N, and to O of the species; its sort is unchecked against measurements", "r²SCAN": 0.28, "HSE06": 0.29, "PBEsol": 0.26}], "agreement": {"margin": 0.1, "all methods": {"on_each_member's_sign": {"agree": 2, "disagree": 0}, "on_each_pair's_order": {"agree": 1, "disagree": 0}}, "HSE06 against r²SCAN": {"on_each_member's_sign": {"agree": 2, "disagree": 0}, "on_each_pair's_order": {"agree": 1, "disagree": 0}, "mean_difference": 0.01, "mean_absolute_difference_as_percent_of_the_mean_size": 2.9, "mean_absolute_difference_in_changes_between_members_as_percent_of_their_mean_size": 0.0}, "PBEsol against r²SCAN": {"on_each_member's_sign": {"agree": 2, "disagree": 0}, "on_each_pair's_order": {"agree": 1, "disagree": 0}, "mean_difference": -0.015, "mean_absolute_difference_as_percent_of_the_mean_size": 4.4, "mean_absolute_difference_in_changes_between_members_as_percent_of_their_mean_size": 8.3}}}]}